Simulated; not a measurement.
{"formula": "BiTaO4", "space_group": "Pnna", "property": "Seebeck coefficient against doping and temperature", "of": {"carriers": "holes"}, "method": {"name": "Boltzmann equation at a constant relaxation time, on HSE06's bands with spin–orbit coupling, as our own script fitted them to its levels and r²SCAN's", "program": "The DFT code and BoltzTraP2 26.3.1"}, "notes": ["BoltzTraP2 interpolated the bands from 145 k-points that symmetry leaves distinct, and misses further points near the edges by about 2 meV.", "Each mass is that of one parabolic band with as many holes and the same conductivity or Seebeck coefficient.", "The values without an axis are for grains of all orientations side by side.", "While one sign of carrier conducts, the coefficient depends on how the relaxation time changes with energy, and not on its length. The second set of values has scattering in proportion to the density of states, which in doped crystals missed measurements by more, nearly always falling short, and sometimes had the wrong sign.", "Doping only moves the Fermi level in the static crystal's bands, which is crude at 10²¹ per cm³. Phonon drag and polarons are left out, and whether the crystal can be so doped or so heated isn't calculated.", "The remaining notes are on the crystal's structure and ground state.", "With spin–orbit coupling a gap in r²SCAN is usually too narrow, so it needn't be nearer the real one than the gap without."], "caution": "Some of these results are doubtful; see the notes after them.", "values": {"net_doping_per_cm3": [1e+18, 1e+19, 1e+20, 1e+21], "seebeck_coefficient_microvolt_per_K": {"300 K": [713, 515, 317, 126], "600 K": [780, 581, 383, 187], "900 K": [813, 615, 416, 218]}, "seebeck_coefficient_with_scattering_by_density_of_states_microvolt_per_K": {"300 K": [679, 481, 289, 110], "600 K": [752, 554, 356, 161], "900 K": [784, 586, 388, 189]}, "seebeck_coefficient_by_axis_microvolt_per_K": {"a": {"300 K": [718, 519, 322, 131], "600 K": [784, 585, 387, 190], "900 K": [816, 617, 419, 220]}, "b": {"300 K": [704, 506, 308, 114], "600 K": [764, 566, 368, 171], "900 K": [798, 600, 402, 204]}, "c": {"300 K": [722, 524, 327, 140], "600 K": [796, 597, 399, 202], "900 K": [827, 628, 430, 230]}}, "conductivity_over_relaxation_time_1e18_per_ohm_m_s": {"300 K": [0.0087, 0.087, 0.87, 9.2], "600 K": [0.0091, 0.091, 0.91, 9.2], "900 K": [0.0087, 0.087, 0.87, 8.6]}, "conductivity_over_relaxation_time_by_axis_1e18_per_ohm_m_s": {"a": {"300 K": [0.0099, 0.099, 1.0, 11], "600 K": [0.011, 0.11, 1.1, 11], "900 K": [0.01, 0.1, 1.0, 10]}, "b": {"300 K": [0.01, 0.1, 1.0, 10], "600 K": [0.0097, 0.097, 0.97, 9.3], "900 K": [0.0087, 0.087, 0.87, 8.3]}, "c": {"300 K": [0.0058, 0.058, 0.58, 6.5], "600 K": [0.0067, 0.067, 0.68, 7.2], "900 K": [0.007, 0.07, 0.7, 7.1]}}, "fermi_level_below_the_valence_band_top_eV": {"300 K": [-0.15, -0.09, -0.02, 0.06], "600 K": [-0.34, -0.23, -0.1, 0.04], "900 K": [-0.56, -0.38, -0.2, 0.0]}, "conductivity_mass_in_electron_masses": {"300 K": [3.2, 3.2, 3.2, 3.1], "600 K": [3.1, 3.1, 3.1, 3.1], "900 K": [3.2, 3.2, 3.2, 3.3]}, "seebeck_mass_in_electron_masses": {"300 K": [5.5, 5.5, 5.4, 4.8], "600 K": [4.6, 4.6, 4.6, 4.3], "900 K": [4.0, 4.0, 3.9, 3.7]}, "highest_power_factor_over_relaxation_time_1e10_W_per_m_K2_s": {"300 K": 15, "600 K": 32, "900 K": 41}, "doping_at_that_power_factor_per_cm3": {"300 K": 7e+20, "600 K": 1e+21, "900 K": 1e+21}, "seebeck_coefficient_at_that_power_factor_microvolt_per_K": {"300 K": 154, "600 K": 187, "900 K": 218}, "gap_of_these_bands_eV": 4.18}, "structure": {"cell": {"a": 5.66, "b": 11.801, "c": 4.985}, "sites": [["Bi", "4c", 0.25, 0, 0.2209], ["Ta", "4d", 0.6361, 0.25, 0.25], ["O", "8e", 0.0849, 0.0977, 0.9123], ["O", "8e", 0.1435, 0.6959, 0.0058]], "relaxed_in": "r²SCAN", "starting_structure": "a measured one from the Crystallography Open Database"}, "ground_state": {"method": "r²SCAN", "program": "dft", "energy_above_hull_meV_per_atom": 0, "magnetic_order": "none"}, "notes_on_the_results": {"notes": ["The bands are r²SCAN's, corrected by a fit to HSE06's own levels at 50 k-points. Near the edges the fit misses a point that is left out of it by about 10 meV, on average.", "The bands have a gap of 4.18 eV, against a gap of 3.27 eV in r²SCAN with spin–orbit coupling.", "Within 0.3 eV of their top, the valence bands have maxima at Γ (one valley), at the zone-boundary point k = (0, 0.5, 0) (one valley, 0.06 eV lower), at Γ (one valley, 0.19 eV lower), at the zone-boundary point k = (0, 0.5, 0) (one valley, 0.22 eV lower) and further off at other points. Here k is in the reciprocal axes of the conventional cell. Near the valence band's top the fit misses one of HSE06's own levels by 52 meV, so a valley there may be only the fit's, and the holes' masses and coefficients may be well off. Valleys with a barrier of under 15 meV between them count as one.", "The highest power factor is sought among the dopings of 10¹⁷ to 10²¹ per cm³ that give the coefficient the carriers' own sign, and leave the Fermi level within 0.5 eV of the gap. At 600 and 900 K it is still rising at one of those limits.", "The remaining notes are on the crystal's structure and ground state.", "Without spin–orbit coupling, a wide gap in r²SCAN of an oxide of Bi is typically within about 10% of the measured edge of absorption."], "on_the_method": {"known_error": "In our only tests with gaps over 1 eV in r²SCAN, on three oxides and TiCoSb, whose gaps reach 2.2 eV, it fell short of all 14 measured coefficients, typically by a third."}}, "run_times": {"this_property": ["r²SCAN+SOC single point with band energies, 6 runs (24 atoms, 24 k-points): from 16 s (bands at 4 k-points) to 79 s (bands at 58 k-points) on 16 vCPUs (AMD EPYC), summing to 4.2 min.", "Gaussian-process model of a hybrid's correction to the bands, 4 runs: 2 s each on 4 vCPUs (AMD EPYC), summing to 8 s.", "HSE06+SOC single point with band energies, 7 runs (24 atoms, 18 k-points, bands at 6 k-points, light settings): 1.8 to 2.5 min each on 32 vCPUs (AMD EPYC), summing to 14 min.", "BoltzTraP2, band interpolation and Boltzmann transport (24 atoms, 20 bands, 145 irreducible k-points): 6 s on 4 vCPUs (AMD EPYC).", "BoltzTraP2, band interpolation and search for valleys (24 atoms, 20 bands, 145 irreducible k-points): 2 s on 4 vCPUs (AMD EPYC).", "Together these used 8.8 vCPU-hours."]}}